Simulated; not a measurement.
{"formula": "Sc2AuAl", "space_group": "Amm2", "property": "optical response and colour of a metal", "method": {"name": "r²SCAN", "program": "dft", "known_error": "In our tests on 21 metals, its reflectance near 633 nm missed the measured one by 4 percentage points in the median, but by 19 to 28 in copper, TiN and AuAl₂, and in an earlier test by 38 in VN."}, "notes": ["The spectrum is that of independent particles, without local fields or spin–orbit coupling. The free electrons' damping isn't calculated, but taken as 0.1 eV. The transitions between bands are smeared by 0.1 eV, and their lifetimes, which would smooth peaks and dips, are left out.", "A reflectance is a flat surface's at normal incidence, and the colour is that of its mirror reflection in daylight. They and ε are means over polarisations. The film is free-standing and has that mean ε, and the sunlight is AM1.5G. The sphere is far smaller than the wavelength, and a value for a range is a mean over photon energy.", "r²SCAN puts the filled d bands of Au too high, so any transitions from them begin too low, in a true metal by some tenths of an eV. These are the figures of the magnetic order that is given, and can change much with that order. The plasma energy and colour can be far off if the moments are false.", "The lowest plasmon is taken as the first energy at which ε₁ rises through zero with an ε₂ under 2, or under 5 if that zero is sharp. The strongest peak of energy loss can lie far higher. Over 8 eV ε₁ often grazes zero, so the plasmon can be many eV wide, and another zero could have counted. Its energy hasn't been tested against measurement."], "caution": "The crystal's structure or ground state is in some doubt; see the notes after the results.", "structure": {"cell": {"a": 4.365, "b": 3.448, "c": 10.702}, "sites": [["Sc", "2a", 0, 0, 0], ["Sc", "2b", 0.5, 0, 0.308], ["Au", "2a", 0, 0, 0.7304], ["Al", "2b", 0.5, 0, 0.582]], "relaxed_in": "r²SCAN", "starting_structure": "a calculated one from the Alexandria database"}, "values": {"unscreened_plasma_energy_of_free_electrons_eV": 3.55, "least_unscreened_plasma_energy_over_polarisations_eV": 2.58, "polarisation_of_plasmon_and_onset": "along b", "lowest_plasmon_eV": 13.15, "interband_onset_eV": null, "reflectance_percent": {"450 nm": 42, "550 nm": 52, "633 nm": 52, "650 nm": 54}, "permittivity_at_633_nm": {"ε1": -2.6, "ε2": 13}, "interband_ε2": {"0.5 eV": 40, "0.75 eV": 44, "1 eV": 43, "1.25 eV": 35, "1.5 eV": 21, "2 eV": 13, "3 eV": 9.2, "5 eV": 6.8}, "plasmonic_quality_−ε1/ε2_at_633_nm": 0.2, "colour_CIELAB": {"L*": 76, "a*": -2, "b*": 9, "C*": 9}, "sunlight_absorbed_by_an_opaque_piece_percent": 42, "daylight_through_a_10_nm_film_percent": 35, "width_of_hyperbolic_range_eV": 0.0, "absorption_of_a_small_sphere_in_water_um2_per_um3": {"400 to 700 nm": 23, "700 to 1350 nm": 5.4}, "mean_interband_ε2_from_800_to_2500_nm": 37}, "ground_state": {"method": "r²SCAN", "program": "dft", "energy_above_hull_meV_per_atom": 41, "magnetic_order": "ferromagnetic", "kind_of_order_is_decided_in_this_method": false}, "notes_on_the_results": {"notes": ["The free electrons' plasma energy is 3.55 eV (3.0 along a, 4.7 along b and 2.6 along c). The plasmon is given for light polarised along b, where the crystal conducts best. That polarisation's ε₁ first rises through zero at 3.01 eV, but with an ε₂ of 6.7 that is too damped to count as a plasmon. The lowest zero that is sharp, or has little loss, is the plasmon at 13.15 eV.", "Up to 8 eV, the mean ε₂ of the transitions between bands has local peaks of 44 at 0.8 eV and 11 at 5.7 eV. For light polarised along b, the ε₂ of the transitions between bands is already over 1 at 0.3 eV, the lowest energy that is looked at, so no onset is given. A clear window, in which it stays under 1 just above the plasmon, is looked for only where the plasmon lies under 5 eV.", "At 633 nm, by axis, ε is 0.64 + 15i along a, −3.1 + 12i along b and −5.4 + 11i along c. Depending on the polarisation, it reflects 49% along a, 51% along b and 56% along c, a contrast of 8 points by the unrounded values.", "Between 0.5 and 5 eV, a small sphere of it in water absorbs with its most prominent peak at 4.60 eV, where its cross-section for each volume is 55 μm² per μm³ and ε is −0.01 + 6.1i for the polarisation that absorbs most. The sphere's plasmon needs ε₁ near −3.5 and a small ε₂.", "From 3.17 eV to 4.14 eV, ε₁ is negative for one polarisation and positive for another, and that is the widest of several such stretches. But to count as hyperbolic it has to be larger in size than ε₂ in both, and no such range is 0.05 eV wide. Within that stretch it comes nearest at 3.70 eV, where ε is −1.2 + 8.0i along a, 1.0 + 6.7i along b and 0.51 + 8.5i along c.", "The remaining notes are on the crystal's structure and ground state.", "The magnetic order is undecided, since the lowest states are too close to rank with confidence. DFT often gives a metal weak moments that the real one lacks, so this one's may not be real."]}, "run_times": {"this_property": ["r²SCAN single point with independent-particle optics (4 atoms, 2,700 k-points, 1,350-point k-mesh for the optics, 57 bands, k·p interpolation between the k-points, spin-polarised): 88 s on 16 vCPUs (Intel Xeon)."]}}